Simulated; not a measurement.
{"material": "amorphous Tm₀.₉Nb₀.₁O₁.₆ on Ge", "family": "amorphous insulators on silicon, germanium and other cubic channels", "design": {"channel": "Ge", "host": "Tm", "guest": "Nb", "share": 0.1, "nitrogen": 0}, "what": "one cell of amorphous Tm₀.₉Nb₀.₁O₁.₆", "formula": "Nb4Tm34O61", "method": "Quenched from the melt with the learned potential PET-MAD, which also gave the vibrations, and relaxed with its cell in r²SCAN (our DFT code). The gap with vibrations is from one snapshot, so its difference from the gap at rest is noisy. A gap is at Γ. It passes over one filled level for every 20 anions, and up to as many empty ones that are spread over fewer than ten atoms. The optical permittivity is from r²SCAN in VASP.", "check_against_measurements": {"summary": "This method failed its check, against internal photoemission from one group on 12 channels and photoemission from seven groups on silicon. Between channels, a change in the insulator's conduction edge over the channel's valence edge was 0.68 eV off (root mean square), where 0.5 was allowed and predicting no change gives 0.70. A change of insulator was 0.69 eV off for electrons, against 0.64, and 0.87 for holes, against 0.92. Without silica, both were about twice as far off as predicting no change. Against internal photoemission, the conduction edges of insulators other than silica lay 0.5 eV too low on silicon, on average, and 0.5 eV too high on germanium. Barriers for holes were 0.7 eV too high on average, and Al₂O₃'s and HfO₂'s on silicon 0.9 to 2.3 eV too high. Nine of the alloy channels weren't compared, SiGe among them. The channel's gap, which the barrier for electrons subtracts, is unchecked, as are the density, the permittivity and the bonds.", "properties": {}}, "known_limit": "Where our DFT code holds a lanthanide's 4f shell in the core, it uses pslibrary's PAW files with an added f projector. That projector was set by agreement with VASP, so a repeat in VASP isn't wholly independent.", "caveats": ["The learned potential treated Tm as Lu. DFT has Tm with its 4f shell in the core, so the edges leave out any 4f levels.", "By our own rule, a cell is partly crystallised if its cations' strongest Bragg peak is over half a perfect crystal's. Glassy ones have 0.15 to 0.4 of it, and some lie between.", "The hybrid's gaps of these glasses can miss those of real films by about 2 eV either way. Silica's is 9.9 eV against a measured 8.9 (Afanas'ev and Stesmans, 2000)."], "quench_ps": 13.8, "partly_crystallised": false, "density_g_cm3": 8.524, "optical_permittivity_zz": 3.831, "gap_ev": {"r2scan": 3.792, "hse06": 4.889, "dielectric_dependent_pbe0": 5.479, "dielectric_dependent_pbe0_with_vibrations": 5.695}, "cations": {"Nb": {"anions_around": 5.25, "median_bond_angstrom": 1.946}, "Tm": {"anions_around": 6.559, "median_bond_angstrom": 2.253}}, "largest_force_left_ev_angstrom": 0.439, "structure_from_learned_potential": {"lattice_angstrom": [[11.258, 0.0, 0.0], [0.0, 11.258, 0.0], [0.0, 0.0, 11.258]], "sites_fractional": [["Nb", 0.723, 0.6473, 0.483], ["Tm", 0.3748, 0.0808, 0.9129], ["Nb", 0.8579, 0.2931, 0.8934], ["Tm", 0.5412, 0.5044, 0.2223], ["Tm", 0.3461, 0.5136, 0.9301], ["O", 0.2254, 0.6742, 0.913], ["O", 0.7475, 0.3311, 0.0164], ["Tm", 0.3515, 0.7891, 0.8263], ["O", 0.2319, 0.1823, 0.052], ["O", 0.4902, 0.921, 0.8746], ["O", 0.9653, 0.0515, 0.8466], ["O", 0.3343, 0.0843, 0.4994], ["O", 0.3505, 0.3131, 0.904], ["Tm", 0.0506, 0.5971, 0.8991], ["O", 0.6875, 0.4966, 0.3466], ["O", 0.7258, 0.8812, 0.0847], ["O", 0.4477, 0.7461, 0.6567], ["O", 0.3894, 0.5098, 0.7437], ["Tm", 0.6174, 0.7977, 0.9537], ["O", 0.9915, 0.8658, 0.6473], ["Tm", 0.6199, 0.039, 0.1592], ["O", 0.9807, 0.1425, 0.2768], ["Nb", 0.3664, 0.8563, 0.2524], ["O", 0.3397, 0.3414, 0.5655], ["Tm", 0.1483, 0.6109, 0.239], ["O", 0.2424, 0.9254, 0.9194], ["Tm", 0.9794, 0.9382, 0.3219], ["Tm", 0.8507, 0.8012, 0.7558], ["O", 0.9905, 0.2818, 0.7764], ["O", 0.8327, 0.6666, 0.3389], ["O", 0.2106, 0.1275, 0.7667], ["O", 0.4776, 0.6657, 0.9064], ["O", 0.2684, 0.7539, 0.1697], ["Tm", 0.3916, 0.2914, 0.0974], ["O", 0.8374, 0.3322, 0.34], ["Tm", 0.15, 0.2633, 0.8962], ["Tm", 0.1342, 0.8174, 0.0379], ["O", 0.0308, 0.4859, 0.342], ["O", 0.7442, 0.9175, 0.8533], ["O", 0.2489, 0.4568, 0.1813], ["Tm", 0.6829, 0.9468, 0.4724], ["O", 0.9797, 0.2567, 0.0111], ["O", 0.7505, 0.7649, 0.5911], ["O", 0.0538, 0.6492, 0.0888], ["Tm", 0.7054, 0.7678, 0.2289], ["Tm", 0.6841, 0.5042, 0.9631], ["Tm", 0.1574, 0.1277, 0.2096], ["O", 0.5947, 0.5567, 0.5524], ["Tm", 0.8765, 0.9733, 0.9962], ["O", 0.1909, 0.2492, 0.3532], ["O", 0.5967, 0.0722, 0.3457], ["Tm", 0.2911, 0.4125, 0.3639], ["O", 0.0805, 0.7864, 0.3747], ["O", 0.4969, 0.4447, 0.0502], ["O", 0.8013, 0.9089, 0.3252], ["O", 0.0531, 0.6019, 0.6906], ["O", 0.7642, 0.1922, 0.8012], ["Tm", 0.4297, 0.654, 0.4868], ["Tm", 0.4748, 0.1873, 0.4325], ["Tm", 0.3774, 0.9227, 0.5758], ["O", 0.4076, 0.5743, 0.3222], ["O", 0.6474, 0.6323, 0.1107], ["O", 0.2936, 0.9979, 0.2372], ["O", 0.5477, 0.9744, 0.5956], ["O", 0.8717, 0.4631, 0.8552], ["Tm", 0.8631, 0.2535, 0.1615], ["Tm", 0.633, 0.0417, 0.7498], ["Tm", 0.5608, 0.6091, 0.7401], ["Tm", 0.9111, 0.1267, 0.6711], ["O", 0.8654, 0.2882, 0.5707], ["O", 0.1009, 0.3651, 0.5723], ["O", 0.994, 0.805, 0.8965], ["O", 0.8329, 0.5236, 0.5344], ["O", 0.5165, 0.863, 0.1829], ["O", 0.5779, 0.2677, 0.5635], ["O", 0.7824, 0.1057, 0.0946], ["O", 0.2319, 0.846, 0.6718], ["O", 0.6088, 0.7461, 0.3977], ["Tm", 0.4768, 0.3256, 0.725], ["Tm", 0.224, 0.4849, 0.6559], ["Nb", 0.8696, 0.5008, 0.2989], ["Tm", 0.1061, 0.7443, 0.5591], ["O", 0.1624, 0.4496, 0.8544], ["O", 0.6121, 0.4375, 0.8011], ["O", 0.7164, 0.6724, 0.8445], ["O", 0.0454, 0.1127, 0.5327], ["O", 0.8685, 0.473, 0.1446], ["O", 0.3695, 0.8234, 0.4156], ["Tm", 0.7149, 0.3669, 0.4959], ["Tm", 0.0059, 0.2677, 0.4265], ["O", 0.4814, 0.1476, 0.7768], ["Tm", 0.1083, 0.9515, 0.7798], ["O", 0.4854, 0.1299, 0.0663], ["Tm", 0.9492, 0.4369, 0.666], ["Tm", 0.2119, 0.1932, 0.584], ["O", 0.449, 0.3236, 0.2921], ["O", 0.773, 0.024, 0.6108], ["O", 0.2471, 0.5946, 0.5046], ["O", 0.031, 0.9478, 0.1364]]}, "structure_after_r2scan": {"lattice_angstrom": [[11.181, -0.488, -0.536], [-0.488, 11.184, 0.419], [-0.536, 0.419, 11.108]], "sites_fractional": [["Nb", 0.7204, 0.6038, 0.5116], ["Tm", 0.3598, 0.0638, 0.9159], ["Nb", 0.7854, 0.3428, 0.8665], ["Tm", 0.5052, 0.517, 0.2316], ["Tm", 0.38, 0.5123, 0.9365], ["O", 0.2436, 0.6207, 0.8326], ["O", 0.8304, 0.3935, 0.0262], ["Tm", 0.356, 0.7833, 0.7784], ["O", 0.257, 0.137, 0.0638], ["O", 0.4752, 0.9314, 0.8593], ["O", 0.9465, 0.9944, 0.8247], ["O", 0.2758, 0.1457, 0.459], ["O", 0.3393, 0.3194, 0.9182], ["Tm", 0.0511, 0.5777, 0.8523], ["O", 0.6825, 0.4986, 0.3436], ["O", 0.7485, 0.9025, 0.1116], ["O", 0.5063, 0.7645, 0.6475], ["O", 0.4277, 0.5092, 0.7435], ["Tm", 0.6072, 0.8246, 0.9788], ["O", 0.9718, 0.8441, 0.6085], ["Tm", 0.6508, 0.0518, 0.1787], ["O", 0.9879, 0.1178, 0.3013], ["Nb", 0.3753, 0.8559, 0.2353], ["O", 0.352, 0.3581, 0.5842], ["Tm", 0.1878, 0.546, 0.203], ["O", 0.2403, 0.8861, 0.9055], ["Tm", 0.9501, 0.9589, 0.444], ["Tm", 0.8325, 0.8276, 0.7729], ["O", 0.9135, 0.252, 0.812], ["O", 0.8643, 0.6878, 0.4082], ["O", 0.1867, 0.1131, 0.8037], ["O", 0.4886, 0.6803, 0.8991], ["O", 0.2582, 0.746, 0.1701], ["Tm", 0.4165, 0.27, 0.0993], ["O", 0.8826, 0.3655, 0.3139], ["Tm", 0.1466, 0.2407, 0.9206], ["Tm", 0.1139, 0.793, 0.0213], ["O", 0.0582, 0.583, 0.3543], ["O", 0.7201, 0.951, 0.8677], ["O", 0.3258, 0.4818, 0.1172], ["Tm", 0.623, 0.9075, 0.4857], ["O", 0.0243, 0.1737, 0.0533], ["O", 0.7509, 0.6982, 0.6421], ["O", 0.0822, 0.5978, 0.0455], ["Tm", 0.7396, 0.7647, 0.2537], ["Tm", 0.7064, 0.5452, 0.033], ["Tm", 0.1281, 0.0607, 0.1914], ["O", 0.5865, 0.5226, 0.5817], ["Tm", 0.8738, 0.0166, 0.0021], ["O", 0.1295, 0.3558, 0.2818], ["O", 0.6281, 0.12, 0.3529], ["Tm", 0.2955, 0.3602, 0.395], ["O", 0.1091, 0.8885, 0.3972], ["O", 0.546, 0.4336, 0.074], ["O", 0.7632, 0.9211, 0.3629], ["O", 0.051, 0.575, 0.6498], ["O", 0.6764, 0.222, 0.7845], ["Tm", 0.4342, 0.6447, 0.5063], ["Tm", 0.479, 0.1672, 0.4344], ["Tm", 0.2903, 0.946, 0.4776], ["O", 0.36, 0.5434, 0.3506], ["O", 0.6097, 0.6656, 0.1352], ["O", 0.3112, 0.9945, 0.2671], ["O", 0.4827, 0.0058, 0.5494], ["O", 0.8686, 0.4756, 0.7883], ["Tm", 0.9245, 0.2689, 0.1547], ["Tm", 0.5822, 0.0426, 0.7375], ["Tm", 0.5954, 0.6257, 0.7597], ["Tm", 0.8742, 0.1133, 0.6843], ["O", 0.8692, 0.254, 0.5411], ["O", 0.1252, 0.345, 0.5674], ["O", 0.0073, 0.7652, 0.8518], ["O", 0.836, 0.4785, 0.5133], ["O", 0.5134, 0.8853, 0.1578], ["O", 0.5881, 0.2743, 0.5477], ["O", 0.7859, 0.1512, 0.0878], ["O", 0.2346, 0.8803, 0.6432], ["O", 0.6188, 0.7115, 0.4112], ["Tm", 0.5156, 0.3409, 0.7072], ["Tm", 0.2375, 0.4946, 0.6745], ["Nb", 0.8955, 0.5416, 0.33], ["Tm", 0.0806, 0.7181, 0.5212], ["O", 0.117, 0.4033, 0.8105], ["O", 0.6492, 0.443, 0.8497], ["O", 0.7294, 0.7011, 0.9004], ["O", 0.0311, 0.0909, 0.5759], ["O", 0.8444, 0.6098, 0.1808], ["O", 0.4164, 0.8204, 0.3999], ["Tm", 0.7224, 0.3197, 0.4291], ["Tm", 0.0193, 0.25, 0.4311], ["O", 0.4228, 0.1584, 0.7416], ["Tm", 0.1001, 0.9317, 0.7513], ["O", 0.5075, 0.1242, 0.0583], ["Tm", 0.9667, 0.3962, 0.6591], ["Tm", 0.2457, 0.1943, 0.6382], ["O", 0.439, 0.3145, 0.296], ["O", 0.7354, 0.9787, 0.6296], ["O", 0.2613, 0.655, 0.5567], ["O", 0.0277, 0.925, 0.0975]]}, "run_times": ["r²SCAN and HSE06 on the channel's crystal in our DFT code (8 atoms): 44 s on 16 vCPUs (Intel Xeon).", "melt, quench and vibrations of the glass with PET-MAD, 6 runs (99 atoms): 1,556 to 1,687 s each on 4 vCPUs (AMD EPYC).", "r²SCAN relaxation of the glass in our DFT code, 6 runs (99 atoms): 271 to 730 s each on 16 vCPUs (AMD EPYC, Intel Xeon).", "levels of the glass in our DFT code, once with HSE06 and twice with dielectric-dependent PBE0, 6 runs (99 atoms): 265 to 635 s each on 16 vCPUs (AMD EPYC, Intel Xeon).", "melt and quench of the insulator on the channel with PET-MAD, 10 runs (224 atoms): 965 to 1,758 s each on 16 vCPUs (AMD EPYC).", "r²SCAN relaxation of the stack in our DFT code, 10 runs (224 atoms): 332 to 953 s each on 16 vCPUs (AMD EPYC, Intel Xeon)."]}